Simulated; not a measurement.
{"material": "amorphous SiO₂/largely crystalline HfO₂ with an oxide layer of 75% Ba and 25% B", "family": "dipole layers between amorphous silica and largely crystalline hafnia", "design": {"dopant": "B", "codopant": "Ba", "share": 75}, "added_cations_1e14_per_cm2": {"B": 1.81, "Ba": 5.44}, "method": "Learned potentials made this structure. NEP89 quenched the two films, and PET-MAD relaxed them, and then, with every mass set to 25 u, melted the middle of the stack at 5000 K, held it at 3200 K for 4.5 ps, cooled it to 1400 K in 9 ps and then to 100 K, and relaxed it. r²SCAN at 500 eV (PAW, Γ point, dipole correction) then relaxed it for up to 12 steps, towards 0.12 eV/Å. Atoms tagged 0 stayed where the potentials put them, and those tagged 2 moved as one body. The undoped stacks' and crystalline oxides' values were calculated beforehand in the DFT code, with the same PAW files. A threshold shift is the vacuum step of a blank, which is the same stack with a layer of HfO₂, less this stack's.", "check_against_measurements": "This method missed its check: for six elements, differences between mean shifts were 0.32 V off, where 0.25 was allowed and predicting no change gives 0.44. That supports a large change's direction, and not its size. The other quantities are unchecked. No measured shift was compared for B. No measured shift was compared for Ba.", "limits": "There is no silicon channel, gate metal or fixed charge, and the layer was put at the interface by hand. The potentials have no explicit long-range electrostatics. PET-MAD's energies favour large dipoles more than r²SCAN's do, so it probably exaggerates differences between layers. The slab's free faces can set its gap. The melt's height is fixed by an assumed volume for each oxide, which the added thickness mostly repeats.", "note": "This is one small glass. Its step scatters from glass to glass by 0.6 to 1.2 V, depending on the layer, so only the mean of many is a prediction. A state's shares are as the DFT code divides it among the atoms, and another division would give other shares.", "zero_of_the_shifts": "The blank only adds HfO₂ to HfO₂, which should shift nothing, yet its vacuum step lies 0.26 ± 0.05 V from that of the stack with no layer, for an unknown cause. So the zero of these shifts is unsure by about that much, and those from the blank were mostly more negative than the measured ones.", "threshold_shift_of_all_cells_V": {"mean": -1.201, "standard_error": 0.093, "cells": 127, "mean_from_the_stack_with_no_layer": -0.94}, "r2SCAN": {"vacuum_step_hafnia_less_silica_eV": 0.499, "slab_gap_eV": 3.416, "highest_filled_state_shares": {"Si": 0.0, "O": 0.93, "Hf": 0.03, "B": 0.0, "Ba": 0.03}, "lowest_empty_state_shares": {"Si": 0.31, "O": 0.68, "Hf": 0.0, "B": 0.0, "Ba": 0.01}, "threshold_shift_V": -2.027, "largest_force_left_eV_per_angstrom": 0.466, "dopants": {"B": {"effective_coordination_number": 3.41, "oxygen_bond_angstrom": 1.432, "share_of_its_oxygens_on_Si": 0.33, "share_of_its_oxygens_on_Hf": 0.5}, "Ba": {"effective_coordination_number": 5.16, "oxygen_bond_angstrom": 2.67, "share_of_its_oxygens_on_Si": 0.5, "share_of_its_oxygens_on_Hf": 0.54}}, "Si_O_Si_bridges": 44, "oxygens_on_one_Si": 8, "O_O_bonds": 0}, "structure_from_the_learned_potentials": {"cell_angstrom": [10.5, 10.5, 29.0], "elements": "Si O O O O O O O O O Si O Si O O Si Si Si O O O O Si O O O O O Si O O Si O O O Si Si O O O O O O O O Si O Si O O Si Si Si O Si Si Si Si O O Si O O Si O O O Si O O Si O O O Hf Hf Hf O O Hf Hf O O O O Hf O O O Hf O O Hf O O O Hf O O Hf Hf Hf O Hf O O O O Hf O Hf O O O Hf Hf O O O O Hf O Hf O Hf O O O O Hf O O O O O O O Hf O O O O Hf Hf O B B O O O Ba Ba O O O Ba Ba O Ba Ba O", "tags": "10111111100010110000100100100100111111000100100010111111100011001100011121121111111122221112121212122121122122222111212221212212122211211121122211111111111111111", "positions_angstrom": [[5.931, 4.687, 11.846], [1.604, 3.578, 8.459], [9.064, 1.535, 9.549], [3.123, 3.335, 10.84], [7.507, 5.254, 11.88], [8.02, 9.694, 9.707], [7.33, 10.44, 12.241], [5.428, 5.058, 10.373], [5.481, 9.542, 10.546], [5.848, 6.997, 8.822], [1.526, 3.075, 6.926], [8.261, 9.441, 5.195], [8.606, 0.501, 13.183], [1.726, 1.472, 6.861], [9.576, 6.979, 12.07], [0.316, 7.127, 13.191], [8.939, 3.014, 5.841], [4.393, 4.19, 6.868], [9.164, 0.213, 7.318], [5.529, 4.785, 5.81], [4.506, 1.383, 10.048], [5.599, 0.946, 6.024], [9.341, 0.075, 5.701], [10.252, 8.858, 16.142], [7.541, 5.536, 7.38], [2.897, 3.779, 6.263], [0.254, 2.494, 16.223], [0.413, 10.182, 5.439], [8.28, 0.438, 8.639], [1.686, 7.056, 12.177], [4.138, 5.215, 8.101], [7.196, 8.347, 5.827], [1.296, 5.167, 10.404], [7.201, 7.912, 11.558], [0.556, 10.438, 9.993], [10.26, 1.223, 10.606], [1.509, 9.344, 9.298], [5.088, 5.341, 13.037], [1.435, 9.415, 7.679], [3.192, 10.084, 5.791], [8.231, 4.339, 5.138], [0.662, 2.556, 10.698], [5.116, 2.912, 7.564], [6.744, 0.899, 8.354], [8.329, 6.62, 9.644], [7.1, 5.345, 5.82], [7.702, 2.66, 6.865], [7.386, 6.855, 8.323], [2.976, 9.687, 9.97], [7.171, 6.848, 5.14], [1.711, 3.623, 10.084], [4.681, 6.028, 9.369], [4.248, 2.256, 11.425], [5.626, 3.079, 11.88], [4.437, 10.354, 9.595], [8.195, 6.655, 11.287], [7.055, 9.425, 11.006], [1.708, 10.411, 6.422], [7.702, 8.119, 7.357], [9.097, 1.572, 5.05], [5.262, 6.306, 14.4], [6.775, 6.022, 14.94], [4.488, 10.1, 8.02], [6.295, 1.896, 7.162], [1.145, 7.824, 9.729], [3.86, 1.293, 12.639], [5.653, 8.899, 5.845], [4.717, 10.113, 6.41], [10.487, 3.394, 6.352], [8.107, 1.77, 14.012], [1.874, 6.652, 10.604], [3.457, 6.75, 10.172], [4.664, 5.955, 23.95], [1.099, 5.953, 20.291], [5.089, 5.956, 18.718], [6.103, 9.458, 22.424], [10.472, 2.507, 18.37], [6.394, 2.484, 20.282], [1.207, 4.27, 18.222], [7.587, 0.72, 19.848], [2.504, 7.748, 19.833], [3.631, 9.436, 20.015], [9.541, 0.728, 17.118], [6.378, 5.975, 20.298], [2.223, 5.957, 23.899], [0.853, 2.457, 22.418], [9.915, 9.457, 23.95], [4.988, 0.708, 22.132], [3.647, 5.967, 20.155], [5.048, 2.482, 18.375], [6.408, 9.438, 20.26], [10.237, 7.707, 22.136], [5.083, 9.523, 18.415], [4.99, 7.706, 22.137], [3.911, 7.639, 18.256], [10.239, 4.208, 22.134], [10.407, 9.389, 18.177], [2.223, 2.457, 23.892], [6.439, 7.635, 18.304], [8.769, 4.205, 23.527], [6.106, 2.457, 22.428], [7.765, 4.148, 19.747], [9.915, 5.956, 23.95], [7.775, 7.725, 19.781], [8.856, 9.657, 19.47], [4.989, 4.206, 22.136], [2.264, 0.704, 21.936], [9.204, 4.296, 18.144], [0.854, 5.958, 22.424], [2.223, 9.46, 23.897], [3.516, 4.204, 23.524], [7.474, 2.46, 23.906], [7.517, 4.202, 21.943], [6.425, 0.761, 18.255], [2.528, 4.204, 19.818], [10.334, 5.942, 18.716], [7.516, 0.712, 21.943], [0.395, 0.37, 15.07], [7.516, 7.706, 21.942], [4.664, 9.456, 23.948], [3.517, 0.705, 23.522], [1.073, 2.524, 20.2], [6.103, 5.956, 22.426], [8.879, 5.919, 20.115], [3.518, 7.705, 23.525], [7.473, 9.46, 23.897], [4.946, 7.855, 13.983], [2.266, 4.208, 21.938], [1.07, 9.363, 20.217], [8.768, 7.706, 23.526], [9.917, 2.455, 23.947], [10.237, 0.706, 22.132], [9.158, 7.547, 18.211], [1.203, 7.637, 18.217], [4.664, 2.454, 23.95], [3.615, 2.483, 19.95], [3.872, 0.689, 18.267], [2.516, 0.675, 19.803], [7.474, 5.958, 23.899], [4.799, 2.547, 16.427], [6.388, 4.264, 18.329], [2.266, 7.706, 21.942], [0.854, 9.457, 22.422], [8.769, 0.706, 23.527], [8.876, 2.284, 19.617], [10.313, 9.52, 14.869], [10.377, 1.16, 16.08], [3.869, 4.344, 18.231], [5.138, 9.448, 16.452], [0.195, 5.954, 14.255], [8.731, 4.239, 14.83], [2.714, 3.833, 15.863], [1.114, 0.65, 18.351], [4.104, 5.892, 15.472], [0.628, 8.627, 13.867], [3.354, 9.205, 12.63], [2.807, 8.022, 16.0], [8.985, 9.73, 14.162], [5.665, 0.983, 14.843], [7.529, 8.213, 15.932], [9.775, 0.843, 12.087]]}, "structure_after_r2SCAN": {"cell_angstrom": [10.5, 10.5, 29.0], "elements": "Si O O O O O O O O O Si O Si O O Si Si Si O O O O Si O O O O O Si O O Si O O O Si Si O O O O O O O O Si O Si O O Si Si Si O Si Si Si Si O O Si O O Si O O O Si O O Si O O O Hf Hf Hf O O Hf Hf O O O O Hf O O O Hf O O Hf O O O Hf O O Hf Hf Hf O Hf O O O O Hf O Hf O O O Hf Hf O O O O Hf O Hf O Hf O O O O Hf O O O O O O O Hf O O O O Hf Hf O B B O O O Ba Ba O O O Ba Ba O Ba Ba O", "tags": "10111111100010110000100100100100111111000100100010111111100011001100011121121111111122221112121212122121122122222111212221212212122211211121122211111111111111111", "positions_angstrom": [[5.84, 4.673, 11.886], [1.604, 3.578, 8.459], [9.022, 1.626, 9.457], [3.076, 3.399, 10.792], [7.387, 5.29, 11.848], [8.043, 9.687, 9.675], [7.187, 10.618, 12.052], [5.159, 5.29, 10.568], [5.449, 9.506, 10.479], [5.848, 6.997, 8.822], [1.526, 3.075, 6.926], [8.261, 9.441, 5.195], [8.485, 0.661, 12.97], [1.726, 1.472, 6.861], [9.55, 6.799, 12.062], [0.337, 7.164, 13.052], [8.939, 3.014, 5.841], [4.393, 4.19, 6.868], [9.164, 0.213, 7.318], [5.529, 4.785, 5.81], [4.424, 1.384, 9.969], [5.599, 0.946, 6.024], [9.341, 0.075, 5.701], [10.058, 8.934, 15.736], [7.541, 5.536, 7.38], [2.897, 3.779, 6.263], [0.006, 2.596, 15.723], [0.413, 10.182, 5.439], [8.28, 0.438, 8.639], [1.714, 7.113, 12.068], [4.138, 5.215, 8.101], [7.196, 8.347, 5.827], [1.265, 5.278, 10.292], [7.258, 7.991, 11.564], [0.577, 10.646, 9.867], [10.226, 1.373, 10.513], [1.452, 9.43, 9.297], [5.068, 5.02, 13.261], [1.435, 9.415, 7.679], [3.192, 10.084, 5.791], [8.231, 4.339, 5.138], [0.563, 2.735, 10.699], [5.116, 2.912, 7.564], [6.744, 0.899, 8.354], [8.309, 6.617, 9.643], [7.1, 5.345, 5.82], [7.702, 2.66, 6.865], [7.386, 6.855, 8.323], [2.925, 9.694, 9.977], [7.171, 6.848, 5.14], [1.67, 3.723, 10.065], [4.601, 6.123, 9.342], [4.204, 2.299, 11.317], [5.622, 3.076, 11.655], [4.383, 10.337, 9.587], [8.139, 6.654, 11.282], [7.021, 9.464, 10.941], [1.708, 10.411, 6.422], [7.702, 8.119, 7.357], [9.097, 1.572, 5.05], [5.256, 6.263, 14.394], [6.832, 6.211, 14.758], [4.488, 10.1, 8.02], [6.295, 1.896, 7.162], [0.945, 7.955, 9.742], [3.787, 1.401, 12.556], [5.653, 8.899, 5.845], [4.717, 10.113, 6.41], [10.487, 3.394, 6.352], [8.04, 1.945, 13.782], [1.806, 6.777, 10.483], [3.319, 6.953, 9.899], [4.207, 6.051, 23.361], [0.675, 6.04, 19.735], [4.662, 6.031, 17.946], [5.645, 9.554, 21.834], [10.064, 2.622, 17.846], [5.939, 2.57, 19.674], [0.776, 4.403, 17.656], [7.141, 0.815, 19.248], [2.114, 7.819, 19.293], [3.193, 9.554, 19.466], [9.188, 0.863, 16.56], [5.947, 6.076, 19.634], [1.765, 6.053, 23.31], [0.395, 2.553, 21.829], [9.457, 9.553, 23.36], [4.531, 0.804, 21.543], [3.235, 6.054, 19.486], [4.604, 2.598, 17.883], [5.952, 9.55, 19.662], [9.78, 7.803, 21.546], [4.618, 9.612, 17.84], [4.532, 7.802, 21.547], [3.491, 7.796, 17.734], [9.781, 4.304, 21.545], [10.051, 9.504, 17.758], [1.765, 2.553, 23.302], [6.012, 7.79, 17.689], [8.311, 4.301, 22.938], [5.648, 2.553, 21.839], [7.315, 4.263, 19.155], [9.457, 6.052, 23.36], [7.302, 7.797, 19.202], [8.413, 9.774, 18.909], [4.531, 4.302, 21.546], [1.806, 0.8, 21.347], [8.776, 4.4, 17.518], [0.396, 6.054, 21.834], [1.765, 9.556, 23.307], [3.059, 4.3, 22.935], [7.016, 2.556, 23.316], [7.059, 4.298, 21.354], [6.04, 0.837, 17.592], [2.095, 4.324, 19.258], [9.911, 6.046, 18.166], [7.058, 0.808, 21.354], [0.241, 0.449, 14.67], [7.058, 7.802, 21.353], [4.206, 9.552, 23.358], [3.059, 0.801, 22.932], [0.625, 2.643, 19.631], [5.645, 6.052, 21.836], [8.453, 5.995, 19.54], [3.06, 7.801, 22.936], [7.016, 9.556, 23.307], [4.717, 7.614, 13.686], [1.809, 4.304, 21.348], [0.622, 9.446, 19.639], [8.31, 7.802, 22.937], [9.459, 2.551, 23.358], [9.78, 0.802, 21.542], [8.741, 7.664, 17.677], [0.8, 7.688, 17.712], [4.206, 2.55, 23.361], [3.179, 2.591, 19.463], [3.478, 0.826, 17.745], [2.121, 0.801, 19.263], [7.016, 6.054, 23.309], [4.393, 2.689, 15.915], [5.976, 4.334, 17.715], [1.808, 7.802, 21.352], [0.396, 9.553, 21.833], [8.311, 0.802, 22.937], [8.423, 2.392, 19.019], [10.148, 9.616, 14.502], [10.128, 1.263, 15.603], [3.42, 4.356, 17.686], [4.564, 9.569, 15.851], [0.503, 6.078, 14.218], [8.649, 4.368, 14.703], [2.409, 3.951, 15.296], [0.724, 0.769, 17.828], [4.301, 5.957, 15.687], [0.49, 8.74, 13.519], [3.302, 9.379, 12.717], [2.33, 7.876, 15.596], [8.826, 9.814, 13.826], [5.611, 1.163, 14.693], [7.276, 8.513, 15.55], [9.709, 0.918, 11.937]]}, "run_times": ["melt and quench of 2 cells with the learned potential PET-MAD, 64 runs (161 atoms): 2,412 to 5,776 s each on 4 vCPUs (AMD EPYC, Intel Xeon).", "r²SCAN relaxation, 127 runs (161 atoms): 145 to 1,361 s each on 16 vCPUs (AMD EPYC, Intel Xeon).", "HSE06 single point, 4 runs (161 atoms): 415 to 1,049 s each on 16 vCPUs (AMD EPYC, Intel Xeon)."]}